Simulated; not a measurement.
{"formula": "C10H12Cu2N10O2", "space_group": "P2_1/c", "property": "band gap", "method": {"name": "HSE06, without phonons or spin–orbit coupling", "program": "dft", "known_error": "In our tests on nine magnetic oxides of copper, HSE06's gap was always wider than the measured one, by 1.4 eV on average."}, "notes": ["Excitations within a partly filled d shell can absorb light far below this gap.", "Coordinates of k are in the reciprocal axes of the conventional cell.", "The remaining notes are on the crystal's structure and ground state.", "r²SCAN binds monovalent Cu in oxides too weakly against divalent Cu and the metal, by about 0.1 eV for each Cu atom in our test against measurement. So it makes Cu₂O unstable against CuO and Cu, though the real one is stable.", "r²SCAN+rVV10 can choose the wrong magnetic order, or give one to a crystal that really has none."], "structure": {"cell": {"a": 6.93, "b": 9.65, "c": 11.488, "beta": 113.86}, "sites": [["Cu", "4e", 0.0721, 0.1333, 0.2163], ["C", "4e", 0.0924, 0.0359, 0.9946], ["C", "4e", 0.1711, 0.672, 0.1127], ["C", "4e", 0.2538, 0.5959, 0.9496], ["C", "4e", 0.3311, 0.1605, 0.6737], ["C", "4e", 0.3541, 0.2156, 0.0986], ["O", "4e", 0.1389, 0.006, 0.9011], ["N", "4e", 0.0928, 0.6737, 0.1856], ["N", "4e", 0.1825, 0.1232, 0.0866], ["N", "4e", 0.2507, 0.5255, 0.8661], ["N", "4e", 0.2856, 0.212, 0.7808], ["N", "4e", 0.273, 0.682, 0.0408], ["H", "4e", 0.2362, 0.1334, 0.8223], ["H", "4e", 0.1952, 0.0992, 0.6129], ["H", "4e", 0.3445, 0.2497, 0.0059], ["H", "4e", 0.4203, 0.2473, 0.3485], ["H", "4e", 0.4714, 0.0946, 0.7055], ["H", "4e", 0.5069, 0.1642, 0.148]], "relaxed_in": "r²SCAN+rVV10", "starting_structure": "a measured one from the Crystallography Open Database"}, "values": {"band_gap_eV": 4.0, "gap_type": "indirect, but nearly direct", "valence_top_at": "zone-boundary point k = (0.5, 0.5, 0)", "conduction_bottom_at": "Γ", "least_direct_gap_eV": 4.02, "least_direct_gap_at": "zone-boundary point k = (0.5, 0.5, 0)", "sizes_of_the_largest_moments_within_atomic_spheres_μB": {"Cu": 0.71}}, "ground_state": {"method": "r²SCAN+rVV10", "program": "dft", "energy_above_hull_meV_per_atom": 234, "band_gap_eV": 1.82, "magnetic_order": "antiferromagnetic"}, "notes_on_the_results": {"notes": ["The remaining notes are on the crystal's structure and ground state.", "Its volume ends 6% smaller than in the measured structure from which it began. The calculation leaves out thermal and zero-point expansion."]}, "run_times": {"this_property": ["HSE06 single point with band energies (72 atoms, 12 k-points, bands at 6 k-points, spin-polarised): 98 s on 32 vCPUs (AMD EPYC)."]}}